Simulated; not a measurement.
{"material": "ErAu on 4H-SiC(0001)", "family": "contacts to silicon carbide", "design": {"semiconductor": "4H-SiC", "face": "(0001)", "contact": "ErAu"}, "name": "ErAu on 4H-SiC(0001)", "semiconductor": "4H-SiC", "semiconductor_face": "(0001)", "contact": "ErAu", "contact_structure": "relaxed from COD 1510124", "contact_space_group": "Pm-3m", "spin": "none, so any magnetic order is left out", "terminating_element": null, "segregated_element": null, "method": "Periodic cells of alternating semiconductor and contact, each with two interfaces and its own orientation of the contact, which takes the strain. The learned potential PET-MAD chose each cell's endings and arrangement. Our DFT code then relaxed all but the semiconductor's middle in r²SCAN (PAW, 480 eV). A barrier joins r²SCAN's Fermi level to the bulk's HSE06 band edges through the electrostatic potential in that middle, with spin–orbit coupling in the valence edge. It is the named face's, and the interface energy is the mean of that face's and the opposite one's. The interface energy is against the bulk semiconductor and the strained contact, whose strain energy is the learned potential's, at the chemical potentials given, which are in the middle of any range that is left free, and against the pure element for any added atoms. That with no reservoir has each cell at the potentials that favour it least, of those that the two crystals allow. A relaxation has settled once its forces are under 0.12 eV/Å and the next step promises under 0.03 eV, or once they are under 0.35 eV/Å and two steps have gained under 0.03 eV.", "check_against_measurements": {"summary": "This method failed its comparison with measurements on such contacts. Against 8 published barriers of cleanly laid or reacted contacts on bare 6H-SiC, it was 0.39 eV off (root mean square), and 0.18 eV too high on average. Seven more, on oxygen-covered 3C-SiC, were 0.71 eV too low. Over all 15, the difference between two contacts was 0.51 eV off, which is worse than the 0.41 eV of predicting none, and had the right sign in only 12 of 23 pairs that differ by 0.2 eV or more. Most compounds, and interface energies, are unchecked. The calculated gaps are 0.11 to 0.14 eV under the measured ones in Hara's thesis (Kyoto University). So these values are this method's, and aren't known to be a real contact's.", "properties": {}}, "known_limit": "Where our DFT code holds a lanthanide's 4f shell in the core, it uses pslibrary's PAW files with an added f projector. That projector was set by agreement with VASP, so a repeat in VASP isn't wholly independent.", "notes": ["with one cell, the barrier is that of the arrangement found, and another search could give a different one", "on this polar face the barrier is rough, as the potential's slope in the semiconductor's middle is followed in a straight line to the face", "the 4f electrons of Er are held in the core, as for a trivalent atom", "every interface is clean and at 0 K; the search lets the outer 3 to 4 Å of each crystal mix, which for a reactive metal can take up most or all of the contact, as that may be only 11 Å thick", "the search is short and can miss the lowest arrangement, and the barriers have no image lowering or band bending", "the k-mesh is shifted to leave out the zone's centre, so states at a band's very edge aren't sampled; a negative barrier means that the Fermi level lies in the band, and its size is rough", "VASP supplied the band edges' small steps from the k-mesh to the true extrema, and the spin–orbit shift", "the learned potential was given Y in place of Er", "the search could add or remove outer atoms, so the element that meets the contact needn't be the one that usually ends this face"], "electron_barrier_eV": 1.45, "hole_barrier_eV": 1.68, "hse06_band_gap_eV": 3.14, "interface_energy_J_per_m2": 1.38, "interface_energy_with_no_reservoir_J_per_m2": 1.95, "values_are": "means over the cells", "cells_without_a_result": 0, "barrier_standard_error_eV": 0.27, "barrier_standard_error_is": "from the 0.27 eV by which such a contact's cells usually scatter", "chemical_potentials_against_the_elements_eV": {"Si": -0.36, "C": -0.36, "Er": -0.97, "Au": -0.97}, "cells": [{"contact_face": "(100)", "contact_strains_percent": [6.6, 2.5], "area_angstrom2": 41.0, "formula": "C45Au12Er15Si45", "electron_barrier_eV": 1.45, "hole_barrier_eV": 1.68, "interface_energy_J_per_m2": 1.38, "rough_electron_barrier_at_the_opposite_face_eV": 1.47, "k_mesh": [6, 4, 1], "largest_force_eV_per_angstrom": 0.045, "relaxation_settled": true, "thickest_mixed_layer_angstrom": 0.0, "contact_atoms": 27, "contact_atoms_over_3.6_angstrom_from_the_semiconductors": 21, "structure_from_the_learned_potential": {"lattice_angstrom": [[0.0, 5.327, 0.0], [-7.689, -2.664, 0.0], [2.129, 1.763, 39.213]], "species": ["Au", "Au", "Au", "Er", "Er", "Er", "C", "C", "C", "C", "C", "Si", "Si", "Si", "Si", "Si", "C", "C", "C", "C", "C", "Si", "Si", "Si", "Si", "Si", "C", "C", "C", "C", "C", "Si", "Si", "Si", "Si", "Si", "C", "C", "C", "C", "C", "Si", "Si", "Si", "Si", "Si", "C", "C", "C", "C", "C", "Si", "Si", "Si", "Si", "Si", "C", "C", "C", "C", "C", "Si", "Si", "Si", "Si", "Si", "C", "C", "C", "C", "C", "Si", "Si", "Si", "Si", "Si", "C", "C", "C", "C", "C", "Si", "Si", "Si", "Si", "Si", "C", "C", "C", "C", "C", "Si", "Si", "Si", "Si", "Si", "Er", "Er", "Er", "Au", "Au", "Au", "Er", "Er", "Er", "Au", "Au", "Au", "Er", "Er", "Er", "Au", "Au", "Au", "Er", "Er", "Er"], "cartesian_positions_angstrom": [[-2.524, 1.12, -14.176], [-5.167, -1.542, -14.174], [-0.002, 3.956, -14.132], [-0.003, 1.286, -12.383], [-4.977, 1.012, -12.24], [-2.72, 3.674, -12.246], [-4.588, 2.627, -10.468], [-3.108, -0.037, -10.468], [-1.506, 2.663, -10.428], [-6.191, -0.001, -10.426], [-7.692, -2.603, -10.346], [-4.649, -0.933, -9.816], [-3.046, 1.731, -9.816], [-1.507, 4.466, -9.771], [-6.189, 1.802, -9.769], [-7.693, -0.836, -9.674], [-4.619, -0.899, -7.903], [-3.073, 1.764, -7.902], [-1.546, 4.439, -7.876], [-6.147, 1.776, -7.875], [-7.691, -0.877, -7.816], [-3.082, 3.54, -7.264], [-4.609, 0.877, -7.264], [-1.548, 0.886, -7.234], [-6.143, -1.777, -7.233], [-7.691, 0.903, -7.224], [-1.541, 0.887, -5.345], [-6.148, -1.777, -5.345], [-7.69, 0.895, -5.34], [-3.077, 3.547, -5.361], [-4.612, 0.883, -5.361], [-7.69, -0.888, -4.725], [-4.611, -0.889, -4.728], [-6.147, 1.775, -4.724], [-1.543, 4.438, -4.724], [-3.079, 1.774, -4.728], [-7.69, -0.888, -2.836], [-4.614, -0.888, -2.836], [-6.152, 1.776, -2.836], [-1.538, 4.44, -2.836], [-3.076, 1.776, -2.836], [-6.152, 0.0, -2.205], [-3.076, 0.0, -2.205], [-4.614, 2.664, -2.205], [0.0, 0.0, -2.205], [-1.538, 2.664, -2.205], [-6.152, 0.0, -0.312], [-3.076, 0.0, -0.312], [-4.614, 2.664, -0.312], [0.0, 0.0, -0.312], [-1.538, 2.664, -0.312], [-7.69, -0.888, 0.312], [-4.614, -0.888, 0.312], [-6.152, 1.776, 0.312], [-1.538, 4.44, 0.312], [-3.076, 1.776, 0.312], [-7.69, -0.888, 2.199], [-4.614, -0.888, 2.199], [-6.152, 1.776, 2.199], [-1.538, 4.44, 2.199], [-3.076, 1.776, 2.199], [-1.538, 0.888, 2.83], [-6.152, -1.776, 2.83], [-7.69, 0.888, 2.83], [-3.076, 3.552, 2.83], [-4.614, 0.888, 2.83], [-1.533, 0.89, 4.729], [-6.154, -1.779, 4.73], [-7.687, 0.884, 4.73], [-3.075, 3.557, 4.725], [-4.616, 0.891, 4.728], [-7.685, -0.89, 5.361], [-4.619, -0.886, 5.344], [-6.156, 1.774, 5.359], [-1.531, 4.441, 5.346], [-3.074, 1.781, 5.339], [-3.074, 1.782, 7.22], [-4.622, -0.886, 7.232], [-1.528, 4.441, 7.236], [-6.161, 1.775, 7.264], [-7.68, -0.888, 7.268], [-3.075, 0.0, 7.826], [-4.612, 2.664, 7.854], [-1.54, 2.665, 7.862], [-6.142, 0.004, 7.904], [-0.007, 5.331, 7.906], [-3.076, -0.009, 9.69], [-4.614, 2.655, 9.742], [-1.548, 2.659, 9.759], [-6.127, 0.012, 9.844], [-0.024, 0.016, 9.846], [-3.087, 1.721, 10.369], [-4.54, -0.921, 10.399], [-1.608, 4.421, 10.406], [-6.144, 1.821, 10.45], [-0.007, 1.827, 10.459], [-0.349, 0.13, 12.82], [-5.693, 0.152, 12.822], [-3.004, 3.065, 12.951], [-3.011, 0.372, 14.628], [-5.556, 2.883, 14.667], [-0.467, 2.872, 14.675], [-5.555, 0.231, 16.349], [-3.007, 2.918, 16.415], [-0.452, 0.228, 16.361], [-5.582, 2.897, 18.104], [-3.003, 0.252, 18.122], [-0.434, 2.888, 18.094], [-5.569, 0.236, 19.846], [-3.002, 2.898, 19.9], [-0.438, 0.228, 19.879], [-5.567, 2.927, 21.645], [-2.988, 0.228, 21.651], [-0.455, 2.885, 21.666], [-5.559, 0.266, 23.32], [-3.008, 2.898, 23.412], [-0.425, 0.232, 23.401]]}, "structure_relaxed_in_r2scan": {"lattice_angstrom": [[0.0, 5.327, 0.0], [-7.689, -2.664, 0.0], [2.122, 1.717, 38.73]], "species": ["Au", "Au", "Au", "Er", "Er", "Er", "C", "C", "C", "C", "C", "Si", "Si", "Si", "Si", "Si", "C", "C", "C", "C", "C", "Si", "Si", "Si", "Si", "Si", "C", "C", "C", "C", "C", "Si", "Si", "Si", "Si", "Si", "C", "C", "C", "C", "C", "Si", "Si", "Si", "Si", "Si", "C", "C", "C", "C", "C", "Si", "Si", "Si", "Si", "Si", "C", "C", "C", "C", "C", "Si", "Si", "Si", "Si", "Si", "C", "C", "C", "C", "C", "Si", "Si", "Si", "Si", "Si", "C", "C", "C", "C", "C", "Si", "Si", "Si", "Si", "Si", "C", "C", "C", "C", "C", "Si", "Si", "Si", "Si", "Si", "Er", "Er", "Er", "Au", "Au", "Au", "Er", "Er", "Er", "Au", "Au", "Au", "Er", "Er", "Er", "Au", "Au", "Au", "Er", "Er", "Er"], "cartesian_positions_angstrom": [[-2.524, 1.192, -14.166], [-5.176, -1.48, -14.159], [-0.024, 3.997, -14.078], [-0.002, 1.351, -12.332], [-4.919, 0.981, -12.17], [-2.768, 3.644, -12.176], [-4.577, 2.631, -10.47], [-3.115, -0.031, -10.476], [-1.502, 2.652, -10.434], [-6.192, -0.011, -10.433], [-7.69, -2.605, -10.354], [-4.649, -0.932, -9.803], [-3.043, 1.733, -9.802], [-1.497, 4.465, -9.786], [-6.194, 1.801, -9.783], [-7.691, -0.85, -9.669], [-4.62, -0.902, -7.895], [-3.071, 1.762, -7.894], [-1.546, 4.437, -7.884], [-6.145, 1.773, -7.882], [-7.691, -0.88, -7.817], [-3.08, 3.541, -7.263], [-4.611, 0.877, -7.262], [-1.547, 0.881, -7.236], [-6.145, -1.782, -7.235], [-7.69, 0.9, -7.232], [-1.542, 0.884, -5.345], [-6.149, -1.78, -5.344], [-7.69, 0.894, -5.342], [-3.077, 3.546, -5.359], [-4.614, 0.882, -5.358], [-7.69, -0.889, -4.725], [-4.612, -0.891, -4.727], [-6.149, 1.774, -4.723], [-1.542, 4.437, -4.723], [-3.079, 1.773, -4.727], [-7.69, -0.888, -2.836], [-4.614, -0.888, -2.836], [-6.152, 1.776, -2.836], [-1.538, 4.44, -2.836], [-3.076, 1.776, -2.836], [-6.152, 0.0, -2.205], [-3.076, 0.0, -2.205], [-4.614, 2.664, -2.205], [0.0, 0.0, -2.205], [-1.538, 2.664, -2.205], [-6.152, 0.0, -0.312], [-3.076, 0.0, -0.312], [-4.614, 2.664, -0.312], [0.0, 0.0, -0.312], [-1.538, 2.664, -0.312], [-7.69, -0.888, 0.312], [-4.614, -0.888, 0.312], [-6.152, 1.776, 0.312], [-1.538, 4.44, 0.312], [-3.076, 1.776, 0.312], [-7.69, -0.888, 2.199], [-4.614, -0.888, 2.199], [-6.152, 1.776, 2.199], [-1.538, 4.44, 2.199], [-3.076, 1.776, 2.199], [-1.538, 0.888, 2.83], [-6.152, -1.776, 2.83], [-7.69, 0.888, 2.83], [-3.076, 3.552, 2.83], [-4.614, 0.888, 2.83], [-1.533, 0.887, 4.73], [-6.151, -1.781, 4.731], [-7.685, 0.882, 4.73], [-3.073, 3.552, 4.727], [-4.614, 0.887, 4.73], [-7.683, -0.892, 5.365], [-4.615, -0.891, 5.354], [-6.152, 1.771, 5.365], [-1.531, 4.437, 5.354], [-3.073, 1.776, 5.351], [-3.071, 1.774, 7.236], [-4.615, -0.894, 7.244], [-1.527, 4.433, 7.245], [-6.155, 1.77, 7.271], [-7.677, -0.894, 7.272], [-3.07, -0.009, 7.853], [-4.607, 2.656, 7.878], [-1.535, 2.657, 7.881], [-6.135, -0.003, 7.911], [-0.005, 5.325, 7.911], [-3.068, -0.031, 9.721], [-4.606, 2.639, 9.773], [-1.534, 2.64, 9.779], [-6.118, 0.002, 9.844], [-0.019, 0.003, 9.843], [-3.072, 1.695, 10.416], [-4.544, -0.933, 10.438], [-1.59, 4.399, 10.442], [-6.153, 1.811, 10.46], [0.016, 1.811, 10.46], [-0.335, 0.154, 12.788], [-5.75, 0.166, 12.784], [-3.045, 3.154, 12.878], [-3.03, 0.428, 14.606], [-5.563, 2.941, 14.638], [-0.505, 2.864, 14.615], [-5.583, 0.269, 16.242], [-3.028, 2.96, 16.285], [-0.47, 0.252, 16.249], [-5.599, 2.932, 17.982], [-3.007, 0.275, 18.004], [-0.452, 2.89, 17.985], [-5.58, 0.26, 19.644], [-3.018, 2.916, 19.671], [-0.453, 0.236, 19.666], [-5.574, 2.959, 21.346], [-2.992, 0.242, 21.353], [-0.477, 2.876, 21.35], [-5.572, 0.29, 22.995], [-3.026, 2.917, 23.078], [-0.443, 0.244, 23.074]]}}], "notes_on_the_results": {"notes": ["the search could add or remove atoms at the chemical potentials given, as if from a reservoir, and the interface energy includes what that gained; had the two crystals been their only source, with pure elements left over, the same cells would give 1.95 J/m², or less if those elements reacted in turn"]}, "run_times": ["structure search with the learned potential PET-MAD, 3 runs (64 to 164 atoms): 449 to 654 s each on 16 vCPUs (AMD EPYC, Intel Xeon).", "r²SCAN relaxation in our DFT code (117 atoms): 123 s on 16 vCPUs (Intel Xeon).", "r²SCAN single point in our DFT code (117 atoms): 299 s on 16 vCPUs (AMD EPYC)."]}